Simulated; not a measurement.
{"formula": "ScMoC2", "space_group": "R-3m", "property": "orbital make-up of the electronic states", "method": {"name": "r²SCAN, with Löwdin's projections of the states", "program": "our DFT code", "known_error": "In our tests on 61 crystals, our DFT code and VASP agreed within 0.05 eV on a centre and 1 point on a share nine times in ten, but another choice of orbitals often changes a share by 10 to 60% of itself, and typically moves a centre by 0.1 eV, or by 0.3 for an early metal's d and 0.7 for a metal's p."}, "notes": ["Our DFT code projects the states on free atoms' orbitals, made orthogonal by Löwdin's method, and our own script averages over energy, so counts and shares are approximate.", "A shell's centre is the mean energy of the middle 80% of its filled states, over all its element's atoms, and its marks are the means around their 10% and 90% points. Its count includes its share of the bonds, so a formally empty shell has one too.", "Energies are from the Fermi level, and states are counted down to −17 eV. A shell may have gaps between its marks, so its centre is a mean and needn't be a level. Weight in a distant band can pull a mark far out, and the centre too.", "Densities of states are of both spins, and are converged to about 5%, except beside narrow peaks and in dips. Those at the Fermi level are averaged over about 0.1 eV, so beside a steep edge they take in its tail.", "The rest of the states lies in shells that aren't named, such as most elements' outer s, or in no orbital, as between the atoms. Most metals' empty p shells aren't projected on, so their neighbours' counts and shares take in part of that weight.", "The d shell of Sc is wide enough to take in part of the neighbours' states, so its weight in the filled states and at the Fermi level can be too high."], "caution": "The crystal's structure or ground state is in some doubt; see the notes after the results.", "values": {"filled_shells": {"Sc 3d": {"electrons_per_atom": 1.9, "centre_eV": null, "lower_mark_eV": null, "upper_mark_eV": -1.1}, "Mo 4d": {"electrons_per_atom": 4.8, "centre_eV": null, "lower_mark_eV": null, "upper_mark_eV": -1.0}, "C 2p": {"electrons_per_atom": 3.3, "centre_eV": -3.54, "lower_mark_eV": -5.5, "upper_mark_eV": -1.3}}, "states_at_the_fermi_level_per_eV_per_atom": 0.43, "mean_states_per_eV_per_atom_in_ranges_from_the_fermi_level": {"−1.5 to 0 eV": 0.27, "−0.3 to 0 eV": 0.42, "0 to 0.3 eV": 0.41, "0 to 1.5 eV": 0.32}, "shares_at_the_fermi_level_percent": {"Mo 4d": 52, "C 2p": 31, "Sc 3d": 12, "the rest": 5}, "states_at_the_fermi_level_per_eV_per_atom_of_its_element": {"Sc 3d": 0.21, "Mo 4d": 0.91, "C 2p": 0.27}}, "structure": {"cell": {"a": 3.119, "c": 15.798}, "sites": [["Sc", "3a", 0, 0, 0], ["Mo", "3b", 0, 0, 0.5], ["C", "6c", 0, 0, 0.2442]], "relaxed_in": "r²SCAN", "starting_structure": "a calculated one from the Alexandria database"}, "ground_state": {"method": "r²SCAN", "program": "our DFT code", "energy_above_hull_meV_per_atom": 17, "magnetic_order": "none"}, "notes_on_the_results": {"notes": ["Part of Sc 3d lies far down, among the s bands, which pull its lower mark down to −9.6 eV, and can pull its centre too, which comes out at −3.47 eV, so neither is given as a value.", "Part of Mo 4d lies far down, among the s bands, which pull its lower mark down to −9.4 eV, and can pull its centre too, which comes out at −4.23 eV, so neither is given as a value.", "Within 1.5 eV of the Fermi level the density of states, per eV and atom and averaged over about 0.1 eV, is highest (0.96) at the upper end of that range. Within 1.5 eV of the Fermi level it is lowest (0.17) at −0.80 eV.", "The remaining notes are on the crystal's structure and ground state.", "Another structure of this formula, one built by analogy with a form of ScCrC₂, in space group P6_3/mmc, lies 11 meV per atom below the crystal."]}, "run_times": {"this_property": ["Our DFT code, r²SCAN single point with density of states (4 atoms, 13×13×13 k-mesh, 25×25×25 k-mesh for the density of states): 10 s on 16 vCPUs (AMD EPYC)."]}}